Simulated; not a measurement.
{"formula": "As2S3", "space_group": "C2/m", "property": "lattice thermal conductivity", "of": {"temperature_K": 600}, "method": {"name": "the phonons' Boltzmann equation with three-phonon, four-phonon and isotope scattering, and wave-like tunnelling between branches, on forces from r²SCAN+rVV10", "program": "The DFT code, phono3py 4.13 and FourPhonon 1.3, with our own scripts for the force constants", "known_error": "In our tests near 300 K, some in PBEsol, crystals that were too anharmonic for this method or had imaginary modes came out at 0.3 to 4 times the measured value."}, "notes": ["An element's sites are numbered in the order in which the structure lists them.", "Wavevectors q are in the reciprocal axes of the conventional cell."], "caution": "Some of these results are doubtful; see the notes after them.", "structure": {"cell": {"a": 13.394, "b": 3.557, "c": 9.2, "beta": 95.42}, "sites": [["As", "4i", 0.1124, 0, 0.4292], ["As", "4i", 0.2965, 0, 0.8665], ["S", "4i", 0.139, 0, 0.9547], ["S", "4i", 0.2621, 0, 0.3308], ["S", "4i", 0.468, 0, 0.7059]], "relaxed_in": "r²SCAN+rVV10", "starting_structure": "a calculated one from the Open Quantum Materials Database"}, "values": {"conductivity_W_per_m_K": null}, "ground_state": {"method": "r²SCAN+rVV10", "program": "dft", "energy_above_hull_meV_per_atom": 61, "magnetic_order": "none"}, "notes_on_the_results": {"notes": ["The conductivity isn't settled, since at 600 K the calculated widths of its phonons are on average 24.7% of their frequencies, counting none as over 100%, and we trust this perturbation theory only up to 8%. Without four-phonon scattering, whose calculated rates are unsure once they are so high, the mean width would be 16.0%. The fitted force constants give no imaginary phonon.", "Much of the heat would pass by tunnelling between modes, which this method overestimates in a crystal of weakly bound layers, chains or molecules. The solution itself came to 0.79 W/(m K), as a mean over directions. That and the figures below may be far off, and count as no values. In our tests, crystals that were too anharmonic mostly came out at 0.4 to 0.9 times their measured conductivities, but CuI at 4 times. The force constants were fitted to the forces in 142 randomly displaced supercells, with Born charges found by perturbation theory with r²SCAN.", "By direction, the solution came to 0.45 W/(m K) along a, 1.27 along b and 0.68 along c, and its principal values are 0.41, 0.70 and 1.27. The lowest lies 15° from the normal to b and c. The lowest isn't settled, since much of it is tunnelling between modes, which this method overestimates across weakly bound layers or chains. The middle principal value, 0.70, may be too high, since 69% of it is tunnelling between modes, which this method overestimates across weakly bound chains or molecules.", "The heat capacity is 1.86 MJ/(m³ K). In displacements as large as classical thermal motion's, the cubic forces are 23% of the harmonic ones. The strongest bonds set that figure, which says little of a loosely held atom. Over all the modes, most of which carry little heat, the phonons' widths are on average 24.7% of their frequencies, and would be 16.0% without four-phonon scattering. Four-phonon collisions make 32% of the scattering of those that carry the heat.", "Half of the heat is carried by phonons below 45 cm⁻¹, and nine tenths below 144, in a spectrum that reaches 355. Half is carried by free paths of over 2.0 nm, in modes that hold 1.9% of the heat capacity. Half is carried by phonons that are faster than 2.0 km/s, and half by those that live longer than 0.95 ps. These medians follow whichever modes still carry the heat, so more scattering can raise them.", "By frequency, in steps of 25 cm⁻¹ from zero, the shares of the heat are 27, 28, 15, 13, 6, 2, 2, 1, 1 and 1%, with 5% above 250. By branch, counted from the lowest at each wavevector, the first 6 carry 18, 22, 21, 7, 5 and 6%, and the other 24 together 21%.", "These are the 8 modes with the largest shares of the heat on this mesh of 1,050 wavevectors, each with its number of equivalent wavevectors, its frequency, speed and lifetime, and their joint share: branch 3 at q = (1/5, 0, 0), ×2, 13 cm⁻¹, 2.5 km/s, 26 ps, 2.9%; branch 1 at q = (1/5, 0, 0), ×2, 9 cm⁻¹, 1.9 km/s, 34 ps, 2.2%; branch 2 at q = (1/5, 0, 0), ×2, 11 cm⁻¹, 2.5 km/s, 19 ps, 2.0%; branch 2 at q = (0, 1/15, 0), ×2, 19 cm⁻¹, 3.0 km/s, 7.7 ps, 1.6%; branch 3 at q = (0, 0, 1/7), ×2, 17 cm⁻¹, 3.3 km/s, 8.4 ps, 1.6%; branch 2 at q = (1/5, 1/15, 0), ×4, 21 cm⁻¹, 2.8 km/s, 5.4 ps, 1.6%; branch 1 at q = (0, 1/15, 0), ×2, 11 cm⁻¹, 1.9 km/s, 17 ps, 1.5%; branch 2 at q = (0, 0, 1/7), ×2, 16 cm⁻¹, 2.8 km/s, 9.5 ps, 1.4%. The modes nearest Γ also stand for the longer waves that the mesh misses, so their shares, and those of the lowest frequencies, depend on the mesh. The four-phonon rates are sampled at random, so the lifetime and share of a mode that is scattered mostly that way can be far off.", "It would be 32% higher without four-phonon scattering, the same with one isotope of each element, and 1% lower by relaxation times, which treat every collision as resisting the flow. Tunnelling between modes gives 56% of it, or 0.44 W/(m K), which is left out of the shares of the heat above. Our own correction for the longest sound waves, which phono3py's mesh samples poorly, gives 5% of the conductivity. In grains of 100 nm, whose walls scatter every phonon, it is 0.76 W/(m K), or 96% as much. That includes 0.45 W/(m K) of tunnelling, which was calculated again with the walls' scattering added to the modes' widths. Of the heat in those grains, tunnelling aside, half is carried below 49 cm⁻¹ and nine tenths below 159, and the lowest three branches carry 58%. Tunnelling isn't calculated again for the mean values without four-phonon scattering and with one isotope of each element, but is held at 0.44 W/(m K).", "By the fitted force constants, the lowest optical mode at Γ is 57 cm⁻¹, with 52% of its kinetic energy on S (19% on S3 and 17% on S2) and 48% on As (36% on As1 and 12% on As2); and the lowest mode of the waves that double the cell, at q = (1, 0, 1/2), is 22 cm⁻¹, with 58% of its kinetic energy on As (33% on As2 and 25% on As1) and 42% on S (24% on S3 and 15% on S1). Under 40 cm⁻¹ the fit can be off by tens of cm⁻¹, and can hide a weak instability. A mode can be low because its atoms are heavy, so these shares needn't show which atom is held most loosely.", "At 600 K its phonons are strongly damped. Heat then also shifts their frequencies, which is left out, and can change the value by a third or more.", "Its harmonic spectrum, by frozen waves, leaves it unsettled whether any mode is imaginary.", "The remaining notes are on the crystal's structure and ground state.", "The crystal lies 61 meV per atom above another structure of this formula, a measured one (COD 9008211) in space group P2_1/c, whose strongest bonds, judged by their lengths, form layers.", "At its size, the gap in r²SCAN+rVV10 is typically 20 to 40% too narrow, by our tests, and can be under half the real one."]}, "run_times": {"this_property": ["Drawing of randomly displaced supercells: 2 s on 4 vCPUs (AMD EPYC).", "r²SCAN+rVV10 single point, 128 runs: from 5 s (30 atoms, 10 k-points) to 31 s (50 atoms, 24 k-points) on 16 vCPUs (AMD EPYC), summing to 22 min.", "r²SCAN+rVV10 single point, 18 runs (30 atoms, 2×2×2 k-mesh): 13 to 17 s each on 4 vCPUs (AMD EPYC), summing to 4.5 min.", "r²SCAN DFPT permittivity and Born charges with their ground state (10 atoms, 108 k-points, 525-point k-mesh for the density and further k-points of its own for the field's response): 85 s on 16 vCPUs (AMD EPYC).", "phono3py and FourPhonon, phonon Boltzmann transport with three-phonon scattering and randomly sampled four-phonon processes, after a fit of force constants to given forces (10 atoms, 1,050 three-phonon q-points): 5.6 min on 16 vCPUs (Intel Xeon).", "Together these used 8.1 vCPU-hours."]}}